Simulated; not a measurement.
{"formula": "Li3PrBi2", "space_group": "P-3m1", "property": "Seebeck coefficient against doping and temperature", "of": {"carriers": "electrons"}, "method": {"name": "Boltzmann equation at a constant relaxation time, on HSE06's bands without spin–orbit coupling, as our own script fitted them to its levels and r²SCAN's", "program": "Our DFT code and BoltzTraP2 26.3.1", "known_error": "In our tests on five undoped semimetals at 300 K, it had the wrong sign in two, and missed the measured coefficients by 8 to 79 μV/K, while it gave another, Fe₂VAl, a false gap of about 1 eV. In later tests with our DFT code on ScAs and WSi₂, whose bands overlap by over 1 eV, it had the right signs, and missed their small coefficients by up to 7 μV/K. Our only test on a doped crystal whose bands overlap by over 0.1 eV in r²SCAN was Cu₃SbSe₄, which is really a semiconductor, and there it missed measured coefficients by up to 370 μV/K. Those tests were with spin–orbit coupling."}, "notes": ["BoltzTraP2 interpolated the bands from 394 k-points that symmetry leaves distinct, and misses further points near the edges by about 2 meV.", "Each mass is that of one parabolic band with as many electrons and the same conductivity or Seebeck coefficient. Those are of the electrons alone, and count the undoped crystal's own among them.", "The values without an axis are for grains of all orientations side by side.", "While one sign of carrier conducts, the coefficient depends on how the relaxation time changes with energy, and not on its length. The second set of values has scattering in proportion to the density of states, which in doped crystals missed measurements by more, nearly always falling short, and sometimes had the wrong sign. Among undoped semimetals it had the measured sign in CoSi, NbP, NbAs, TaAs and ScAs, but on r²SCAN's bands not in Fe₂VAl.", "Doping only moves the Fermi level in the static crystal's bands, which is crude at 10²¹ per cm³. Phonon drag and polarons are left out, and whether the crystal can be so doped or so heated isn't calculated.", "The remaining notes are on the crystal's structure and ground state.", "Pr is calculated as trivalent, with its 4f electrons held in the core, so their moment and levels are left out. Its PAW file is pslibrary's, regenerated with an added f projector that was set by agreement with VASP.", "The ground state's values with spin–orbit coupling are our DFT code's without it, plus the changes that VASP finds in r²SCAN, since our DFT code can't add it with our PAW files that hold 4f electrons in the core."], "caution": "Some of these results are doubtful; see the notes after them.", "structure": {"cell": {"a": 4.703, "c": 7.523}, "sites": [["Li", "1a", 0, 0, 0], ["Li", "2d", "1/3", "2/3", 0.1453], ["Pr", "1b", 0, 0, 0.5], ["Bi", "2d", "1/3", "2/3", 0.7555]], "relaxed_in": "r²SCAN", "starting_structure": "a measured one from the Crystallography Open Database"}, "values": {"net_doping_per_cm3": [1e+18, 1e+19, 1e+20, 1e+21], "seebeck_coefficient_microvolt_per_K": {"300 K": [-14, -52, -97, -44], "600 K": [-8, -29, -129, -80], "900 K": [-4, -16, -111, -108]}, "seebeck_coefficient_with_scattering_by_density_of_states_microvolt_per_K": {"300 K": [69, 57, -37, -6], "600 K": [71, 69, 14, -25], "900 K": [66, 66, 48, -38]}, "seebeck_coefficient_by_axis_microvolt_per_K": {"a": {"300 K": [-140, -158, -106, -48], "600 K": [-131, -149, -171, -86], "900 K": [-106, -120, -185, -116]}, "c": {"300 K": [80, 61, -70, -8], "600 K": [94, 87, -14, -24], "900 K": [99, 97, 53, -38]}}, "conductivity_over_relaxation_time_1e18_per_ohm_m_s": {"300 K": [3.1, 3.2, 9.2, 63], "600 K": [6.3, 6.3, 9.9, 62], "900 K": [11, 10, 12, 60]}, "conductivity_over_relaxation_time_by_axis_1e18_per_ohm_m_s": {"a": {"300 K": [2.0, 2.5, 11, 83], "600 K": [4.3, 4.7, 11, 83], "900 K": [7.9, 8.2, 13, 81]}, "c": {"300 K": [5.3, 4.7, 6.4, 21], "600 K": [10, 9.7, 7.9, 20], "900 K": [16, 15, 12, 18]}}, "undoped_seebeck_coefficient_microvolt_per_K": {"300 K": -9, "600 K": -6, "900 K": -2}, "undoped_seebeck_coefficient_with_scattering_by_density_of_states_microvolt_per_K": {"300 K": 69, "600 K": 72, "900 K": 66}, "undoped_seebeck_coefficient_by_axis_microvolt_per_K": {"a": {"300 K": -137, "600 K": -129, "900 K": -104}, "c": {"300 K": 81, "600 K": 94, "900 K": 100}}, "undoped_conductivity_over_relaxation_time_1e18_per_ohm_m_s": {"300 K": 3.1, "600 K": 6.3, "900 K": 11}, "undoped_conductivity_over_relaxation_time_by_axis_1e18_per_ohm_m_s": {"a": {"300 K": 1.9, "600 K": 4.3, "900 K": 7.9}, "c": {"300 K": 5.4, "600 K": 10, "900 K": 16}}, "undoped_carriers_of_each_sign_per_cm3": {"300 K": 1.2e+19, "600 K": 2.8e+19, "900 K": 5.2e+19}, "fermi_level_above_the_conduction_band_bottom_eV": {"300 K": [0.0, 0.01, 0.09, 0.32], "600 K": [-0.03, -0.02, 0.06, 0.31], "900 K": [-0.05, -0.04, 0.03, 0.29]}, "conductivity_mass_in_electron_masses": {"300 K": [0.28, 0.28, 0.31, 0.45], "600 K": [0.33, 0.33, 0.34, 0.46], "900 K": [0.37, 0.37, 0.38, 0.47]}, "seebeck_mass_in_electron_masses": {"300 K": [0.78, 0.78, 0.81, 1.5], "600 K": [0.87, 0.87, 0.91, 1.4], "900 K": [1.0, 1.0, 1.0, 1.3]}, "highest_power_factor_over_relaxation_time_1e10_W_per_m_K2_s": {"300 K": 12, "600 K": 39, "900 K": 71}, "doping_at_that_power_factor_per_cm3": {"300 K": 1e+21, "600 K": 1e+21, "900 K": 1e+21}, "seebeck_coefficient_at_that_power_factor_microvolt_per_K": {"300 K": -44, "600 K": -80, "900 K": -108}, "with_a_coefficient_of_at_least_100_microvolt_per_K": {"highest_power_factor_over_relaxation_time_1e10_W_per_m_K2_s": {"300 K": 8.6, "600 K": 34}, "doping_at_that_power_factor_per_cm3": {"300 K": 9e+19, "600 K": 5e+20}, "seebeck_coefficient_at_that_power_factor_microvolt_per_K": {"300 K": -101, "600 K": -101}}, "overlap_of_these_bands_eV": 0.04}, "ground_state": {"method": "r²SCAN", "program": "our DFT code", "energy_above_hull_meV_per_atom": 0, "magnetic_order_without_4f_moments": "none"}, "notes_on_the_results": {"notes": ["The bands are r²SCAN's, corrected by a fit to HSE06's own levels at 60 k-points. Near the edges the fit misses a point that is left out of it by about 1 meV, on average.", "The bands have an overlap of 0.04 eV, against an overlap of 0.10 eV in r²SCAN. A narrow gap or an overlap can change much with the method, and these results with it. The 4f electrons of Pr are held in the core. That leaves out their moments, which would scatter the carriers, and their levels, which may lie in the gap and trap them.", "Within 0.3 eV of their bottom, the conduction bands have minima at L (3 valleys). Valleys with a barrier of under 15 meV between them count as one.", "These bands leave out spin–orbit coupling, which our DFT code can't give with the PAW files that we made to hold 4f in the core. It would change the coefficient wherever it splits or moves a band's edge. In VASP's r²SCAN, the bands have an overlap of 0.58 eV with it, and an overlap of 0.08 eV without.", "If the real crystal has a gap, even HSE06 may leave it too narrow or closed, since the structure was relaxed without one, which can move the bonds that set it.", "The undoped crystal's own electrons and holes change the coefficient by 10 μV/K or more up to 10¹⁹ per cm³ at 300 K, up to 10²⁰ at 600 K and up to 10²⁰ at 900 K, and the second set's often at heavier doping and lower temperature too. Those values hang on the overlap, and on giving electrons and holes the same relaxation time.", "The undoped values hang on the overlap, and the coefficient above all on the assumption that electrons and holes have the same relaxation time. At 300, 600 and 900 K the two sets disagree even in its sign, so the bands alone don't settle it.", "The highest power factor is sought among the dopings of 10¹⁷ to 10²¹ per cm³ that give the coefficient the carriers' own sign, and leave the Fermi level within 0.5 eV of the overlap. At 300, 600 and 900 K it is still rising at one of those limits. At 300 and 600 K its coefficient is under 100 μV/K in size, so the carriers' own conduction of heat would leave a poor thermoelectric.", "The remaining notes are on the crystal's structure and ground state.", "The ground state's bands, in r²SCAN, touch or overlap only slightly, and that functional can close a real gap."]}, "run_times": {"this_property": ["Our DFT code, r²SCAN single point with band energies, 4 runs (6 atoms, 450 k-points): from 11 s (bands at 12 k-points) to 17 s (bands at 175 k-points) on 4 vCPUs (AMD EPYC), summing to 54 s.", "Our DFT code, r²SCAN single point with band energies (6 atoms, 450 k-points, bands at 250 k-points): 8 s on 16 vCPUs (AMD EPYC).", "Gaussian-process model of a hybrid's correction to the bands, 3 runs: 1 to 2 s each on 4 vCPUs (AMD EPYC), summing to 5 s.", "Our DFT code, HSE06 single point with band energies, 2 runs (6 atoms, 75 k-points, light settings): 98 s (bands at 20 k-points) and 2.3 min (bands at 28 k-points) on 16 vCPUs (AMD EPYC).", "BoltzTraP2, band interpolation and Boltzmann transport (6 atoms, 6 bands, 394 irreducible k-points): 30 s on 4 vCPUs (AMD EPYC).", "BoltzTraP2, band interpolation and search for valleys (6 atoms, 6 bands, 394 irreducible k-points): 27 s on 4 vCPUs (AMD EPYC).", "Together these used 73 vCPU-minutes."]}}